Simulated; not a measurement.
{"formula": "La2PdZn3", "space_group": "Fmmm", "property": "Bader charges", "method": {"name": "r²SCAN, with Bader's analysis of the density", "program": "our DFT code", "known_error": "In our tests on over 100 crystals, our DFT code's and VASP's mean charges of an element differed by 0.01 e in the median, and by about 0.3 e at most, in perchlorates, where our DFT code's match a calculation with all the electrons."}, "notes": ["Sites are numbered by element in the order of the structure's list, and are given only where an element's atoms differ by 0.05 e or more.", "A Bader charge is not an oxidation state: in a salt it's usually smaller, and in an alloy it also counts how the atoms share the space.", "Our own script averages the atoms' charges, and gives any maximum of the density on a bond between two like atoms of a non-metal or metalloid to those atoms.", "Electrons between the atoms, as in an electride, count as an atom's unless the density has a maximum there."], "structure": {"cell": {"a": 7.663, "b": 9.074, "c": 15.627}, "sites": [["La", "8f", 0.25, 0.25, 0.25], ["La", "8g", 0.2399, 0, 0], ["Pd", "8i", 0, 0, 0.1666], ["Zn", "8i", 0, 0, 0.3349], ["Zn", "16m", 0, 0.2472, 0.4171]], "relaxed_in": "r²SCAN", "starting_structure": "a calculated one from the Alexandria database"}, "values": {"mean_charges_e": {"La": 1.42, "Pd": -1.21, "Zn": -0.54}, "charges_of_unlike_sites_e": {"La1": 1.45, "La2": 1.38, "Zn1": -0.49, "Zn2": -0.56}, "mean_basin_volumes_Å3": {"La": 23.3, "Pd": 26.1, "Zn": 21.0}}, "ground_state": {"method": "r²SCAN", "program": "our DFT code", "energy_above_hull_meV_per_atom": 32, "magnetic_order": "none"}, "notes_on_the_results": {"notes": ["The remaining notes are on the crystal's structure and ground state.", "Another structure of this formula, one from Alexandria in space group Pmm2, lies 11 meV per atom below the crystal."]}, "run_times": {"this_property": ["Our DFT code, r²SCAN single point with Bader charges (12 atoms, 400 k-points): 20 s on 16 vCPUs (Intel Xeon)."]}}